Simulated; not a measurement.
{"material": "amorphous SiO₂/largely crystalline HfO₂ with an oxide layer of 50% Mo and 50% Ti", "family": "dipole layers between amorphous silica and largely crystalline hafnia", "design": {"dopant": "Mo", "codopant": "Ti", "share": 50}, "added_cations_1e14_per_cm2": {"Mo": 3.63, "Ti": 3.63}, "method": "Learned potentials made this structure. NEP89 quenched the two films, and PET-MAD relaxed them, and then, with every mass set to 25 u, melted the middle of the stack at 5000 K, held it at 3200 K for 4.5 ps, cooled it to 1400 K in 9 ps and then to 100 K, and relaxed it. r²SCAN at 500 eV (PAW, Γ point, dipole correction) then relaxed it for up to 12 steps, towards 0.12 eV/Å. Atoms tagged 0 stayed where the potentials put them, and those tagged 2 moved as one body. The undoped stacks' and crystalline oxides' values were calculated beforehand in the DFT code, with the same PAW files. A threshold shift is the vacuum step of a blank, which is the same stack with a layer of HfO₂, less this stack's.", "check_against_measurements": "This method missed its check: for six elements, differences between mean shifts were 0.32 V off, where 0.25 was allowed and predicting no change gives 0.44. That supports a large change's direction, and not its size. The other quantities are unchecked. No measured shift was compared for Mo. Measured with Ti alone, in other stacks: about +0.25 V for 1 nm of its oxide (Maeng et al., Applied Physics Letters 96, 082905, 2010).", "limits": "There is no silicon channel, gate metal or fixed charge, and the layer was put at the interface by hand. The potentials have no explicit long-range electrostatics. PET-MAD's energies favour large dipoles more than r²SCAN's do, so it probably exaggerates differences between layers. The slab's free faces can set its gap. The melt's height is fixed by an assumed volume for each oxide, which the added thickness mostly repeats.", "note": "This is one small glass. Its step scatters from glass to glass by 0.6 to 1.2 V, depending on the layer, so only the mean of many is a prediction. A state's shares are as the DFT code divides it among the atoms, and another division would give other shares.", "zero_of_the_shifts": "The blank only adds HfO₂ to HfO₂, which should shift nothing, yet its vacuum step lies 0.26 ± 0.05 V from that of the stack with no layer, for an unknown cause. So the zero of these shifts is unsure by about that much, and those from the blank were mostly more negative than the measured ones.", "threshold_shift_of_all_cells_V": {"mean": -0.268, "standard_error": 0.067, "cells": 127, "mean_from_the_stack_with_no_layer": -0.002}, "r2SCAN": {"vacuum_step_hafnia_less_silica_eV": -0.661, "slab_gap_eV": 2.436, "highest_filled_state_shares": {"O": 0.95, "Si": 0.0, "Hf": 0.05, "Ti": 0.0, "Mo": 0.0}, "lowest_empty_state_shares": {"O": 0.33, "Si": 0.01, "Hf": 0.01, "Ti": 0.22, "Mo": 0.43}, "threshold_shift_V": -0.957, "largest_force_left_eV_per_angstrom": 0.571, "dopants": {"Mo": {"effective_coordination_number": 4.18, "oxygen_bond_angstrom": 1.792, "share_of_its_oxygens_on_Si": 0.17, "share_of_its_oxygens_on_Hf": 0.44}, "Ti": {"effective_coordination_number": 4.07, "oxygen_bond_angstrom": 1.854, "share_of_its_oxygens_on_Si": 0.27, "share_of_its_oxygens_on_Hf": 0.33}}, "Si_O_Si_bridges": 43, "oxygens_on_one_Si": 10, "O_O_bonds": 0}, "structure_from_the_learned_potentials": {"cell_angstrom": [10.5, 10.5, 30.0], "elements": "O O O O Si O Si O O O O O Si O O Si Si Si O Si Si O O O Si O Si O O Si O O O Si O O O O O Si Si O O Si O O O O O Si Si O O O O O O Si Si O Si O O O Si Si O O Si O O Si O O Hf Hf O O O O O O O O O Hf Hf O Hf O Hf Hf Hf Hf O O Hf O Hf O O O O O O O O Hf Hf O Hf Hf Hf O O O Hf O O O O O O Hf O Hf O O O O O O Hf Hf O O O Hf O O O O Hf Hf Ti O O Mo O O O O O O Ti O O O O O Mo O O Ti O O O Ti O O Mo Mo", "tags": "1011000011011110101110010000111011011111000100010111010000001110010100101121121211222112121112222122121112122222112222212112111112122121111222121111111111111111111111111111", "positions_angstrom": [[2.215, 5.628, 10.315], [8.443, 6.073, 7.851], [3.815, 7.786, 13.075], [5.104, 9.554, 11.678], [9.724, 2.888, 8.332], [2.887, 0.908, 8.036], [4.263, 3.494, 7.004], [10.034, 6.24, 5.841], [0.873, 9.39, 10.038], [0.478, 1.028, 11.734], [4.219, 4.968, 6.338], [10.012, 6.287, 10.349], [3.374, 1.85, 9.279], [3.376, 7.944, 10.44], [0.452, 3.848, 11.304], [7.697, 0.242, 5.862], [0.558, 2.316, 10.733], [8.454, 5.959, 6.218], [6.297, 1.328, 11.989], [6.272, 5.212, 11.03], [2.393, 9.151, 18.395], [3.634, 6.554, 8.199], [2.22, 6.694, 6.035], [10.184, 1.756, 16.904], [1.938, 1.7, 6.95], [7.77, 4.581, 5.627], [6.352, 8.117, 6.121], [4.83, 7.526, 5.977], [7.575, 5.197, 10.053], [5.728, 0.298, 10.849], [6.859, 3.502, 13.67], [3.028, 2.708, 6.248], [8.903, 8.779, 9.045], [8.967, 5.557, 9.302], [8.655, 2.882, 7.145], [9.755, 2.028, 9.737], [9.996, 9.217, 21.103], [0.926, 5.661, 17.758], [2.089, 2.198, 10.185], [5.839, 2.771, 12.615], [7.491, 9.409, 8.505], [9.236, 10.458, 5.418], [0.541, 7.594, 7.936], [0.968, 10.0, 11.54], [6.641, 9.567, 5.389], [3.904, 3.24, 8.597], [10.012, 4.357, 8.967], [6.754, 10.095, 9.806], [6.643, 8.289, 7.704], [3.545, 6.456, 9.813], [7.494, 5.042, 13.742], [2.52, 9.868, 12.005], [7.672, 0.173, 7.496], [0.075, 8.956, 12.376], [0.144, 10.117, 7.703], [0.609, 8.67, 5.534], [5.844, 3.1, 6.833], [0.024, 8.908, 8.784], [0.727, 7.261, 6.335], [7.322, 1.73, 5.31], [0.766, 5.443, 11.07], [6.778, 5.812, 12.462], [4.994, 5.961, 10.374], [1.306, 0.767, 5.778], [0.179, 10.134, 6.073], [3.706, 8.798, 11.751], [0.671, 2.4, 7.751], [7.242, 5.857, 15.104], [3.73, 6.478, 6.602], [7.495, 7.1, 5.575], [4.543, 1.079, 10.065], [7.357, 3.101, 6.216], [9.93, 3.446, 18.993], [8.847, 0.431, 13.534], [7.428, 7.004, 24.262], [0.962, 3.62, 20.533], [1.912, 3.332, 18.453], [8.576, 1.754, 24.69], [4.18, 3.822, 15.91], [8.902, 3.505, 22.877], [7.367, 5.145, 20.266], [2.051, 8.654, 19.928], [3.325, 5.25, 24.688], [0.928, 3.501, 22.684], [0.889, 8.753, 24.643], [0.802, 0.134, 20.434], [8.307, 10.441, 20.825], [8.577, 8.752, 24.69], [8.341, 3.47, 20.344], [6.176, 3.506, 22.678], [8.432, 1.053, 17.583], [3.046, 4.852, 17.521], [3.08, 6.803, 20.533], [7.428, 3.504, 24.264], [3.331, 8.757, 24.687], [6.135, 8.755, 24.632], [4.767, 8.756, 23.157], [2.583, 1.479, 15.125], [10.019, 8.754, 23.168], [3.33, 1.754, 24.686], [1.574, 3.618, 13.655], [3.647, 3.504, 22.869], [7.49, 1.712, 20.832], [6.399, 7.262, 18.589], [8.69, 9.98, 16.172], [3.652, 7.005, 22.877], [1.486, 8.482, 14.415], [4.767, 1.756, 23.157], [7.431, 0.003, 24.264], [0.886, 1.756, 24.645], [10.019, 1.755, 23.169], [2.181, 3.503, 24.267], [3.35, 1.803, 18.977], [1.409, 8.39, 17.326], [8.9, 7.007, 22.872], [6.131, 5.255, 24.634], [2.181, 7.004, 24.268], [6.178, 7.003, 22.676], [0.93, 7.007, 22.683], [4.488, 1.331, 17.267], [3.651, 0.007, 22.87], [4.38, 3.56, 18.563], [3.272, 6.596, 15.75], [2.185, 0.004, 24.269], [2.094, 1.81, 20.608], [5.576, 10.332, 16.45], [6.379, 10.007, 14.485], [10.093, 1.703, 21.098], [9.427, 0.216, 19.132], [0.883, 5.258, 24.636], [9.117, 4.917, 13.516], [8.573, 5.257, 24.687], [4.764, 5.254, 23.159], [6.396, 6.766, 20.598], [6.135, 1.757, 24.631], [6.16, 5.094, 17.217], [9.885, 4.745, 21.097], [5.833, 3.048, 17.204], [4.636, 8.324, 20.919], [8.904, 0.004, 22.878], [0.929, 0.003, 22.688], [6.178, 0.003, 22.677], [5.39, 9.664, 19.611], [10.015, 5.257, 23.163], [0.111, 4.657, 14.598], [2.11, 5.148, 20.73], [6.705, 10.224, 18.123], [6.967, 6.692, 16.918], [4.651, 0.87, 20.161], [3.422, 6.429, 18.637], [9.659, 4.132, 15.97], [5.742, 3.707, 11.295], [1.709, 4.041, 15.988], [7.103, 8.898, 20.537], [0.015, 7.569, 13.497], [0.264, 6.47, 15.186], [8.78, 6.973, 17.205], [1.917, 0.232, 18.567], [3.873, 9.468, 15.445], [6.165, 8.077, 16.188], [2.974, 3.029, 14.644], [8.771, 8.068, 13.982], [0.809, 6.185, 12.547], [0.238, 3.367, 17.326], [7.471, 2.736, 18.372], [6.79, 1.502, 16.2], [4.77, 5.687, 21.006], [0.184, 7.002, 16.993], [4.022, 9.242, 18.115], [4.369, 2.715, 13.372], [8.144, 9.743, 14.489], [3.153, 8.034, 14.78]]}, "structure_after_r2SCAN": {"cell_angstrom": [10.5, 10.5, 30.0], "elements": "O O O O Si O Si O O O O O Si O O Si Si Si O Si Si O O O Si O Si O O Si O O O Si O O O O O Si Si O O Si O O O O O Si Si O O O O O O Si Si O Si O O O Si Si O O Si O O Si O O Hf Hf O O O O O O O O O Hf Hf O Hf O Hf Hf Hf Hf O O Hf O Hf O O O O O O O O Hf Hf O Hf Hf Hf O O O Hf O O O O O O Hf O Hf O O O O O O Hf Hf O O O Hf O O O O Hf Hf Ti O O Mo O O O O O O Ti O O O O O Mo O O Ti O O O Ti O O Mo Mo", "tags": "1011000011011110101110010000111011011111000100010111010000001110010100101121121211222112121112222122121112122222112222212112111112122121111222121111111111111111111111111111", "positions_angstrom": [[2.152, 5.52, 10.198], [8.443, 6.073, 7.851], [3.75, 7.716, 13.098], [5.026, 9.428, 11.609], [9.724, 2.888, 8.332], [2.887, 0.908, 8.036], [4.263, 3.494, 7.004], [10.034, 6.24, 5.841], [0.824, 9.341, 10.076], [0.412, 0.945, 11.745], [4.219, 4.968, 6.338], [9.93, 6.221, 10.387], [3.37, 1.836, 9.286], [3.281, 7.825, 10.481], [0.447, 3.766, 11.291], [7.697, 0.242, 5.862], [0.543, 2.232, 10.742], [8.454, 5.959, 6.218], [6.245, 1.147, 11.988], [6.219, 5.035, 10.979], [2.554, 8.12, 18.462], [3.634, 6.554, 8.199], [2.22, 6.694, 6.035], [9.937, 0.911, 16.619], [1.938, 1.7, 6.95], [7.77, 4.581, 5.627], [6.352, 8.117, 6.121], [4.83, 7.526, 5.977], [7.495, 5.07, 9.954], [5.666, 0.18, 10.823], [6.848, 3.199, 13.588], [3.028, 2.708, 6.248], [8.901, 8.778, 9.025], [8.916, 5.514, 9.303], [8.655, 2.882, 7.145], [9.749, 1.997, 9.715], [9.913, 7.96, 20.978], [0.741, 4.762, 17.84], [2.085, 2.122, 10.209], [5.759, 2.587, 12.56], [7.491, 9.409, 8.505], [9.236, 10.458, 5.418], [0.541, 7.594, 7.936], [0.894, 9.9, 11.603], [6.641, 9.567, 5.389], [3.904, 3.24, 8.597], [10.012, 4.357, 8.967], [6.731, 10.034, 9.797], [6.643, 8.289, 7.704], [3.499, 6.372, 9.804], [7.553, 4.679, 13.62], [2.458, 9.788, 12.031], [7.672, 0.173, 7.496], [0.032, 8.838, 12.451], [0.144, 10.117, 7.703], [0.609, 8.67, 5.534], [5.844, 3.1, 6.833], [0.024, 8.908, 8.784], [0.727, 7.261, 6.335], [7.322, 1.73, 5.31], [0.735, 5.355, 11.017], [6.834, 5.535, 12.403], [4.931, 5.832, 10.391], [1.306, 0.767, 5.778], [0.179, 10.134, 6.073], [3.622, 8.698, 11.782], [0.671, 2.4, 7.751], [7.312, 5.434, 15.003], [3.73, 6.478, 6.602], [7.495, 7.1, 5.575], [4.53, 1.029, 10.04], [7.357, 3.101, 6.216], [9.595, 2.11, 18.869], [8.553, -0.02, 13.818], [7.193, 5.752, 24.166], [0.685, 2.379, 20.406], [1.643, 2.122, 18.405], [8.341, 0.502, 24.594], [3.981, 3.067, 16.119], [8.667, 2.254, 22.781], [7.116, 3.962, 20.577], [1.987, 7.601, 19.934], [3.09, 3.998, 24.591], [0.693, 2.249, 22.588], [0.654, 7.502, 24.546], [0.745, -1.052, 20.363], [8.314, 9.137, 20.566], [8.342, 7.5, 24.594], [8.028, 2.272, 20.495], [5.941, 2.254, 22.581], [8.399, 0.304, 17.792], [2.749, 3.828, 17.822], [2.845, 5.665, 20.53], [7.193, 2.252, 24.167], [3.096, 7.506, 24.59], [5.9, 7.504, 24.535], [4.532, 7.504, 23.061], [2.588, 0.901, 14.764], [9.784, 7.503, 23.072], [3.095, 0.503, 24.59], [1.548, 3.28, 13.68], [3.412, 2.252, 22.773], [7.329, 0.325, 20.755], [6.495, 5.937, 18.583], [8.424, 9.179, 16.364], [3.417, 5.753, 22.781], [1.329, 8.123, 14.578], [4.532, 0.504, 23.06], [7.196, -1.249, 24.167], [0.651, 0.504, 24.549], [9.784, 0.503, 23.073], [1.946, 2.251, 24.171], [3.266, 0.827, 19.096], [1.654, 7.393, 17.297], [8.665, 5.755, 22.776], [5.896, 4.003, 24.538], [1.946, 5.752, 24.171], [5.943, 5.751, 22.579], [0.695, 5.755, 22.587], [4.453, 0.394, 17.475], [3.416, -1.245, 22.774], [4.197, 2.638, 18.69], [3.262, 5.99, 15.299], [1.95, -1.248, 24.172], [1.876, 0.686, 20.621], [5.613, 9.345, 16.819], [6.193, 9.168, 14.692], [9.893, 0.486, 21.021], [9.543, -0.92, 18.976], [0.648, 4.007, 24.539], [9.16, 4.465, 13.423], [8.338, 4.005, 24.59], [4.529, 4.002, 23.063], [6.15, 5.615, 20.551], [5.9, 0.505, 24.534], [6.411, 4.049, 16.92], [9.672, 3.525, 20.989], [5.7, 2.186, 17.308], [4.481, 7.238, 20.916], [8.668, -1.248, 22.781], [0.694, -1.249, 22.591], [5.943, -1.248, 22.581], [5.392, 8.892, 20.126], [9.78, 4.005, 23.066], [0.014, 4.092, 14.635], [1.892, 3.96, 20.26], [6.727, 9.352, 18.558], [7.036, 5.788, 16.884], [4.454, 0.086, 20.539], [3.334, 5.542, 18.614], [9.524, 3.439, 15.945], [5.687, 3.526, 11.231], [1.552, 3.218, 16.075], [7.015, 7.639, 20.637], [0.024, 7.353, 13.486], [0.271, 5.85, 15.209], [8.81, 6.207, 17.223], [1.992, -0.829, 18.599], [3.816, 8.754, 15.826], [6.111, 7.246, 16.472], [2.912, 2.546, 14.643], [8.76, 7.608, 13.944], [0.875, 6.102, 12.466], [0.029, 2.433, 17.199], [7.147, 1.83, 18.614], [6.734, 0.615, 16.445], [4.481, 4.534, 20.914], [0.198, 6.192, 17.039], [4.204, 8.361, 18.447], [4.32, 2.555, 13.345], [7.968, 9.14, 14.644], [3.033, 7.598, 14.793]]}, "run_times": ["melt and quench of 2 cells with the learned potential PET-MAD, 64 runs (172 atoms): 2,129 to 6,232 s each on 4 vCPUs (AMD EPYC, Intel Xeon).", "r²SCAN relaxation, 128 runs (172 atoms): 163 to 1,168 s each on 16 vCPUs (AMD EPYC, Intel Xeon).", "HSE06 single point, 4 runs (172 atoms): 788 to 1,011 s each on 16 vCPUs (AMD EPYC)."]}